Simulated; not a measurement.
{"formula": "Ni3Sb", "space_group": "Pm-3m", "property": "a calculation that gave no result", "of": {"calculation": "magnetocrystalline anisotropy", "settings": {"functional": "r2SCAN", "self-consistent": false}}, "method": {"name": "magnetocrystalline anisotropy, for the crystal as relaxed in r²SCAN", "program": "dft"}, "caution": "The crystal's structure or ground state is in some doubt; see the notes after the results.", "structure": {"cell": {"a": 3.693}, "sites": [["Ni", "3c", 0, 0.5, 0.5], ["Sb", "1a", 0, 0, 0]], "relaxed_in": "r²SCAN", "starting_structure": "a calculated one from the Open Quantum Materials Database"}, "ground_state": {"method": "r²SCAN", "program": "dft", "energy_above_hull_meV_per_atom": 40, "magnetic_order": "ferromagnetic", "kind_of_order_is_decided_in_this_method": false}, "notes_on_the_results": {"notes": ["No orbital moments are given, since its moments vanish in this functional. By its cubic symmetry the crystal has no anisotropy of second order.", "The remaining notes are on the crystal's structure and ground state.", "Another structure of this formula, one built by analogy with a form of Pt₃Sb, in space group I4/mmm, lies 19 meV per atom below the crystal.", "Another structure of this formula, a measured one (COD 1537947) in space group Pmmn, lies 12 meV per atom below the crystal.", "The magnetic order is undecided, since the lowest states are too close to rank with confidence. DFT often gives a metal weak moments that the real one lacks, so this one's may not be real."]}, "run_times": {"this_calculation": ["r²SCAN single point with force-theorem magnetic anisotropy, stopped by an error, 3 runs (4 atoms, 686 k-points, spin-polarised): 15 to 16 s each on 16 vCPUs (Intel Xeon), summing to 46 s."]}}